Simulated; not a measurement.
{"title": "Selective deposition: HfCl₄ [hafnium tetrachloride] on a layer of the inhibitor thiophene on bare Ru(0001)", "layer": {"each_molecule_binds_by": "thiophene → C₄H₄S*", "molecules_in_the_full_cell": 4, "molecules_per_nm2": 2.5, "note": "The layer is taken as given here, whether or not it would form and last at a process's temperature."}, "notation": "A star marks what is bound to the surface, and an inhibitor's group is written as its formula in square brackets.", "series": [{"series": "Selective deposition: HfCl₄ [hafnium tetrachloride] on a layer of thiophene on each surface", "what_changes": "the surface"}, {"series": "Selective deposition: each precursor on a layer of thiophene on bare Ru(0001)", "what_changes": "the precursor"}, {"series": "Selective deposition: HfCl₄ [hafnium tetrachloride] on a layer of each inhibitor on bare Ru(0001)", "what_changes": "the inhibitor"}], "method": {"slab": "The slab was cut from the bulk crystal, with 4 atomic layers. The lowest 2 are held at the bulk's places. Its pattern was then repeated in a wider cell. Learned potentials proposed the layer's packing. For this record DFT relaxed all but the 50 held atoms of the slab's 136 (Ru₁₀₀C₁₆H₁₆S₄), in a periodic cell of 13.49 by 13.49 Å at 120° (1.57 nm²) that is 25 Å high. Those atoms and that height are the full layer's.", "dft": "Plane-wave PAW DFT, with a cutoff of 510 eV (around which the plane waves fade out), a 2×2 mesh of k-points shifted from Γ by 0.5 and 0.5 of a step, Gaussian smearing of 0.2 eV and a dipole correction. Each gas is one molecule in a box, at the same cutoff. Structures were converged on r²SCAN+rVV10's own forces, to 0.05 eV/Å, or at worst 0.1, unless a doubt says otherwise, by our optimiser, in which a learned potential only chooses the next point. Each energy is then a single point with a search for lower electronic states, magnetic ones included. The values in optB88-vdW and rev-vdW-DF2 are such single points on r²SCAN+rVV10's structures, and not those methods' own minima or saddles.", "search": "The structures were proposed by the potential PET-MAD (PET-MAD-S 1.6, learned from r²SCAN without spin), with D3(BJ) added. For binding, the whole precursor was dropped on the layer from up to 32 starts, and the lowest were briefly annealed with the layer. A reaction's own start counts as bound too, unless the potential's way in to it has a hump that would hinder it. A lower start behind such a hump is noted, or listed as a reaction if it binds by over 1.8 eV. Each search's energies count from the lowest, in DFT, of a few forms of the layer alone, among them any lower one that it had itself made. These reactions were searched, unless a note says otherwise: the sort that is fastest on the clean face and up to two others, at the roomiest places that the layer leaves, and the likeliest of a few sorts of attack on the inhibitor. For each, the precursor was lowered into the layer from up to 32 starts, held with its bonds half made, and annealed. The lowest structures were climbed to saddles, or scanned along those bonds. Where the top was low, the precursor was also drawn back out by stages, to look for a higher point on its way in. DFT then converged the best path's top and its products, but didn't follow the path between them. A saddle has a negative curvature in DFT along the reacting bonds, and may have soft unstable motions besides. Where none was reached, the top is a structure that springs held, without the springs' energy, which can lie above or below the true saddle. Where the way in has a top too, the values are for the one whose free energy at 500 K is estimated to be higher, and each rate takes whichever is higher by its own method and temperature. A second learned potential also annealed some of the best structures, and its structure is used where DFT found that clearly lower. A lower pose or path, or another reaction altogether, may exist.", "states": "All of these are r²SCAN+rVV10's, unless a key names another method. An atom's number is its place in the cell, and a bonded neighbour is any atom within about 1.3 times the sum of the covalent radii, which at a saddle can be a mere contact. Energies count from the surface before the step, with any arriving gas far away. The dipole is the whole cell's, and is positive where its positive end is on top. The room above a site is the mean distance to the inhibitors' nearest heavy atom from points 1.5, 3 and 4.5 Å above it, each counted up to 6 Å. Positions are those of the precursor and the atoms that hold it, with the vacuum along +z.", "rates": "Rates are by transition-state theory, from each named method's energies on r²SCAN+rVV10's structures, with a value for each temperature. The spread is the range of the methods' logarithms. rev-vdW-DF2 and optB88-vdW are close kin, so their agreement shows little. Gases are ideal, with their translation, rigid rotation, symmetry number and spin. Vibrations from the clean face are r²SCAN+rVV10's harmonic ones for the same sort of state without the inhibitor, so they leave out any entropy that crowding takes. Estimated vibrations come from a rule of ours, which turns a gas's rigid motions into soft vibrations and is fitted to calculated ones, so their prefactors are only typical ones. On 919 calculated states, most of them outside that fit, it misses the free energy's thermal part by 12% on average (about 13-fold in a rate at 280 °C), and by far more with bulky ligands, so it's shifted to match a like calculated state where there is one. Every site is taken to cover 0.2 nm², to match the calculated one, to ignore its neighbours and to trap each molecule that strikes it while it's empty. Desorption follows from that by detailed balance. “At once” marks a constant over kT/h, about 10¹³ s⁻¹, where this theory fails and no spread is given. A reaction's rate is how fast an unreacted site is converted for good, if that were its only reaction. A product can fall back until its by-product leaves, or until a further step uses it up, which is assumed to take a second. Only the time that a site spends unreacted is counted, so a rate can exceed that step's. A reaction with no barrier, whose product lies below the bound molecule, is taken straight from the gas, with no wait as that molecule, so its rate is an upper limit. The rate includes the wait for a molecule, so it can't exceed the collisions, and methods that all reach that limit may still differ on the barrier. Tunnelling, other conformers and a weakly bound molecule's free gliding are left out, so the spread isn't the whole error. These are single steps on an ideal face, and not rates of growth."}, "known_errors": ["This method's transition states missed our check against measurements: r²SCAN+rVV10 put 18 of 19, mostly of small molecules on silicon and metals, lower against the gas than experiments do, and was off by 0.38 eV on average (76% of their mean size, or 3.7 decades in a rate at 250 °C), and rev-vdW-DF2 by 0.30 eV (59%). A second check judged r²SCAN+rVV10's mean errors by pass marks that we fixed beforehand. Its measurements are mostly of small molecules, and its desorptions mostly of weakly bound ones, near 200 K. The 55 free-energy barriers to desorption from metals were 22% off, mostly too high, which passes, but is no better than guessing one value for all (rev-vdW-DF2 was 30% off, mostly too low, and misses). Without Au and Ag r²SCAN+rVV10's error is 32%, which would miss. The 31 on bare oxides and graphite were 18% off, which passes (rev-vdW-DF2 was 29% off, and misses). The 20 prefactors of desorption were 1.5 decades off, mostly too high, which only just passes, but is no better than guessing one value for all. The 16 free-energy barriers to a first reaction on metals were 26% off, mostly too low, which misses (rev-vdW-DF2 was 26% off, mostly too low, and misses). The 14 free-energy barriers to a layer's decomposition on metals were 51% off, mostly too high, which misses, and is no better than guessing one value for all (rev-vdW-DF2 was 50% off, and misses). The worst was four times too high, in a perfect layer that left its fragments no free site, and 3 more layers gave no value. The 10 chances that a precursor reacts at a collision were 4.2 decades off, too high in 8, which misses, and is no better than guessing one value for all (rev-vdW-DF2 was 4.0 decades off, too high in 8, and misses). About half of those references are our estimates from the dose that saturates a face, whereas the calculation is for its best site. The 12 chances that H₂ or CH₄ reacts at a collision with a metal were 1.6 decades off, too high in 12, which passes (rev-vdW-DF2 was 1.0 decades off, too high in 10, and passes). The 43 full layers' densities were 27% off, which misses. On metals the outcome was right for 42 of 43 molecules that react on heating, and 18 of 27 that leave whole, which misses. Another 5 of its slowest cases hadn't ended. No rate was checked for a precursor of Mo, Ru or Hf, on a native oxide, or for any precursor on a layer.", "The layer is one packing in a small periodic cell, on an ideal slab, and a missing molecule repeats in every cell. A real layer has a range of gaps, and boundaries and dirt, and can spread aside to make room. A co-reactant can also change it, as by hydrolysing a silane's remaining ligands. So these numbers don't say whether a real film grows. No barrier in a layer has been checked against a measurement.", "Forty cases on layers were searched again, from another seed and with twice the effort. In r²SCAN+rVV10, 76 bound states moved by 0.06 eV on average (5% of the binding), and three were lower by 0.2 to 0.9 eV. 126 reactions' tops moved by 0.15 eV (13% of their mean distance from the gas's level): 12 were lower by 0.2 to 1.3 eV, and 14 higher by 0.2 to 1.0. So the fastest rate at 250 °C moved over a hundredfold on 17 of 75 faces. Both searches share their potentials and their rules for sites, and can miss the same path.", "Outside the rates, energies are electronic ones, extrapolated to no smearing, with no zero-point, thermal or entropy terms and no spin–orbit coupling. They hold for this slab and coverage, and the slab's size wasn't varied for this case.", "These are calculated steps on ideal slabs, and no forecast of whether or where a film grows, even where the methods agree. A rule that we built on such steps called 22 of 50 published cases of selective deposition rightly (44%), where always saying “no selectivity” gets 25."], "on_the_full_layer": {"the_layer_alone": {"room_above_the_roomiest_site_Å": 3.6, "work_function_eV": 3.76, "dipole_e_Å": 1.19}, "binding": {"value": {"quantity": "adsorption energy of the whole precursor, which is negative where it binds", "eV": {"r²SCAN+rVV10": -1.11, "optB88-vdW": -0.96, "rev-vdW-DF2": -0.83}, "agreement": "The slab's 3 methods with dispersion agree on the sign, and span 0.28 eV, or 25% of r²SCAN+rVV10's value."}, "held_by": "bonding of its Hf to an inhibitor's S and bonding of its Cl to the face's Ru", "shortest_distances_Å": {"its Cl to the face's Ru": 2.55, "its Hf to an inhibitor's S": 2.75}, "height_of_its_Hf_above_the_undisturbed_layer's_highest_heavy_atom_Å": 1.3, "bader_charge_of_the_bound_molecule_e": -0.13}, "reactions": [{"sort": "scission of its Hf–Cl bond", "equation": "HfCl₄ → HfCl₃* + Cl*", "outcome": "DFT converged a saddle. On the way in between the inhibitors, the potential found no hump that lay above both its own top of the reaction and a level 1.1 eV under the gas.", "doubts": ["Some of these results are doubtful; see the notes after them."], "values": [{"quantity": "energy of the saddle, from the layer and the gas apart", "eV": {"r²SCAN+rVV10": -0.99, "optB88-vdW": -0.66, "rev-vdW-DF2": -0.68}, "agreement": "The slab's 3 methods with dispersion agree on the sign, and span 0.33 eV, or 33% of r²SCAN+rVV10's value."}, {"quantity": "barrier, from the bound precursor to the saddle", "eV": {"r²SCAN+rVV10": 0.12, "optB88-vdW": 0.3, "rev-vdW-DF2": 0.15}, "agreement": "The slab's 3 methods with dispersion span 0.18 eV, or 150% of r²SCAN+rVV10's value."}, {"quantity": "that top less the same reaction's on the clean face, each from its own reactants apart, in its own cell and at its own best site, which needn't be the same one", "eV": {"r²SCAN+rVV10": 1.83, "optB88-vdW": 1.59, "rev-vdW-DF2": 1.65}, "agreement": "The slab's 3 methods with dispersion agree on the sign, and span 0.24 eV, or 13% of r²SCAN+rVV10's value."}, {"quantity": "reaction energy with all the products on the surface, from the layer and the gas apart", "eV": {"r²SCAN+rVV10": -1.19, "optB88-vdW": -0.8, "rev-vdW-DF2": -0.86}, "agreement": "The slab's 3 methods with dispersion agree on the sign, and span 0.39 eV, or 33% of r²SCAN+rVV10's value."}], "states": [{"state": "the reaction's top", "energy_eV": -0.99, "lengths_Å": {"Hf137–Cl141": 3.16, "Hf137–Ru98": 3.03, "Cl141–Ru92": 2.9}, "height_of_its_Hf_above_the_undisturbed_layer's_highest_heavy_atom_Å": 0.4, "bonded_neighbours_Å": {"Ru92": "9 Ru at 2.55 to 2.78", "Ru98": "S113 2.28, 9 Ru at 2.62 to 2.75, Hf137 3.03", "Hf137": "Cl138 2.37, Cl139 2.41, Cl140 2.43, S113 2.49, S131 2.85, Ru98 3.03, Ru94 3.24", "Cl141": "Ru93 2.43"}, "bader_charges_e": {"Ru92": 0.12, "Ru98": -0.12, "Hf137": 2.25, "Cl141": -0.58}, "work_function_eV": 4.61, "dipole_e_Å": 0.44}, {"state": "the products on the surface", "energy_eV": -1.19, "lengths_Å": {"Hf137–Cl141": 3.95, "Hf137–Ru98": 2.85, "Cl141–Ru92": 2.46}, "height_of_its_Hf_above_the_undisturbed_layer's_highest_heavy_atom_Å": 0.2, "bonded_neighbours_Å": {"Ru92": "Cl141 2.46, 9 Ru at 2.54 to 2.78", "Ru98": "S113 2.30, 9 Ru at 2.64 to 2.74, Hf137 2.85", "Hf137": "Cl138 2.37, Cl140 2.39, Cl139 2.43, S113 2.50, S131 2.85, Ru98 2.85, Ru94 3.14, Ru99 3.42", "Cl141": "Ru92 2.46, Ru93 2.49"}, "bader_charges_e": {"Ru92": 0.17, "Ru98": -0.17, "Hf137": 2.2, "Cl141": -0.52}, "work_function_eV": 4.57, "dipole_e_Å": 0.47}], "positions_Å": {"the reaction's top": "Ru92 5.34 7.75 12.28; Ru93 2.73 7.77 12.32; Ru94 0.01 7.78 12.34; Ru98 1.33 10.13 12.37; Ru99 -1.33 10.11 12.34; S113 2.63 10.53 14.20; S131 -0.38 6.66 14.34; Hf137 0.84 9.10 15.18; Cl138 1.19 7.64 17.01; Cl139 0.90 10.92 16.76; Cl140 -1.39 10.00 14.81; Cl141 3.59 7.64 14.59"}, "notes_on_the_results": {"doubts": ["Its saddle wasn't followed down to the reactants and the products."]}}], "not_searched": ["No attack on the inhibitor was searched, since none of the usual sorts suits it and this precursor."], "rates": {"celsius": [150, 250, 350], "gas_pressure_Pa": 10, "log10_collisions_with_a_site_per_second": [4.2, 4.1, 4.1], "the_whole_molecule": {"vibrations": "estimated", "entropy_of_adsorption_J_per_mol_K_at_250_C_and_1_bar": -186, "desorption": {"log10_prefactor_per_second_at_250_C": 17.6, "arrhenius_activation_energy_eV_at_250_C": {"r²SCAN+rVV10": 1.09, "rev-vdW-DF2": 0.81, "optB88-vdW": 0.94}, "log10_rate_constant_per_second": {"r²SCAN+rVV10": [4.6, 7.1, 8.8], "rev-vdW-DF2": [7.9, 9.8, 11.0], "optB88-vdW": [6.4, 8.5, 10.0], "spread": [3.3, 2.7, 2.2]}}, "log10_share_of_sites_taken_if_it_did_not_react": {"r²SCAN+rVV10": [-0.6, -3.0, -4.7], "rev-vdW-DF2": [-3.7, -5.6, -6.9], "optB88-vdW": [-2.2, -4.4, -5.9], "spread": [3.1, 2.6, 2.2]}}, "reactions": [{"equation": "HfCl₄ → HfCl₃* + Cl*", "note": "By r²SCAN+rVV10 at 150 °C its product mostly falls back, so its rate rests on the assumed further step, and would be higher if that is quicker.", "vibrations": "from the clean face and estimated", "over_its_transition_state_from_the_bound_molecule": {"log10_prefactor_per_second_at_250_C": 13.1, "arrhenius_activation_energy_eV_at_250_C": {"r²SCAN+rVV10": 0.21, "rev-vdW-DF2": 0.24, "optB88-vdW": 0.39}, "log10_rate_constant_per_second": {"r²SCAN+rVV10": [10.6, 11.1, 11.4], "rev-vdW-DF2": [10.2, 10.8, 11.2], "optB88-vdW": [8.5, 9.4, 10.0], "spread": [2.1, 1.7, 1.4]}}, "log10_reverse_rate_constant_per_second": {"r²SCAN+rVV10": [10.1, 10.5, 10.9], "rev-vdW-DF2": [10.3, 10.7, 11.0], "optB88-vdW": [10.8, 11.1, 11.3], "spread": [0.7, 0.6, 0.4]}, "log10_rate_of_first_reaching_its_product_per_site_per_second": {"r²SCAN+rVV10": [4.2, 4.1, 4.1], "rev-vdW-DF2": [4.2, 4.1, 3.8], "optB88-vdW": [4.2, 4.0, 3.8], "spread": [0.0, 0.1, 0.3]}, "log10_rate_per_site_per_second": {"r²SCAN+rVV10": [0.0, -2.4, -4.1], "rev-vdW-DF2": [-3.8, -5.6, -6.8], "optB88-vdW": [-4.5, -6.2, -7.3], "spread": [4.5, 3.8, 3.2]}}]}}, "on_the_layer_with_one_molecule_missing": {"the_layer_alone": {"room_above_the_roomiest_site_Å": 3.7, "work_function_eV": 3.99, "dipole_e_Å": 1.0}, "binding": {"value": {"quantity": "adsorption energy of the whole precursor, which is negative where it binds", "eV": {"r²SCAN+rVV10": -1.83, "optB88-vdW": -1.41, "rev-vdW-DF2": -1.43}, "agreement": "The slab's 3 methods with dispersion agree on the sign, and span 0.42 eV, or 23% of r²SCAN+rVV10's value."}, "held_by": "bonding of its Hf to an inhibitor's S, bonding of its Hf to the face's Ru and bonding of its Cl to the face's Ru", "shortest_distances_Å": {"its Cl to the face's Ru": 2.49, "its Hf to the face's Ru": 2.9, "its Hf to an inhibitor's S": 2.64}, "height_of_its_Hf_above_the_undisturbed_layer's_highest_heavy_atom_Å": 0.4, "bader_charge_of_the_bound_molecule_e": -0.25}, "reactions": [{"sort": "scission of its Hf–Cl bond", "equation": "HfCl₄ → HfCl₃* + Cl*", "outcome": "DFT converged a saddle. On the way in between the inhibitors, the potential found no hump that lay above both its own top of the reaction and a level 1.1 eV under the gas. That top lies below the bound precursor, so no barrier from there was found.", "doubts": ["Some of these results are doubtful; see the notes after them."], "values": [{"quantity": "energy of the saddle, from the layer and the gas apart", "eV": {"r²SCAN+rVV10": -2.38, "optB88-vdW": -1.87, "rev-vdW-DF2": -1.94}, "agreement": "The slab's 3 methods with dispersion agree on the sign, and span 0.51 eV, or 21% of r²SCAN+rVV10's value."}, {"quantity": "that top less the same reaction's on the clean face, each from its own reactants apart, in its own cell and at its own best site, which needn't be the same one", "eV": {"r²SCAN+rVV10": 0.44, "optB88-vdW": 0.37, "rev-vdW-DF2": 0.38}, "agreement": "The slab's 3 methods with dispersion agree on the sign, and span 0.07 eV, or 16% of r²SCAN+rVV10's value."}, {"quantity": "reaction energy with all the products on the surface, from the layer and the gas apart", "eV": {"r²SCAN+rVV10": -2.59, "optB88-vdW": -1.98, "rev-vdW-DF2": -2.1}, "agreement": "The slab's 3 methods with dispersion agree on the sign, and span 0.61 eV, or 24% of r²SCAN+rVV10's value."}], "states": [{"state": "the reaction's top", "energy_eV": -2.38, "lengths_Å": {"Hf128–Cl132": 4.41, "Hf128–Ru93": 2.63, "Cl132–Ru85": 2.41}, "height_of_its_Hf_above_the_undisturbed_layer's_highest_heavy_atom_Å": 0.1, "bonded_neighbours_Å": {"Ru85": "Cl132 2.41, 9 Ru at 2.55 to 2.73", "Ru93": "9 Ru at 2.54 to 2.74, Hf128 2.63", "Hf128": "Cl129 2.39, Cl131 2.45, Cl130 2.55, S104 2.55, Ru93 2.63, Ru88 2.93, Ru89 3.21, Ru92 3.44", "Cl132": "Ru85 2.41, Ru90 2.51"}, "bader_charges_e": {"Ru85": 0.13, "Ru93": -0.27, "Hf128": 2.11, "Cl132": -0.53}, "work_function_eV": 4.6, "dipole_e_Å": 0.46}, {"state": "the products on the surface", "energy_eV": -2.59, "lengths_Å": {"Hf128–Cl132": 5.48, "Hf128–Ru93": 2.61, "Cl132–Ru85": 2.47}, "height_of_its_Hf_above_the_undisturbed_layer's_highest_heavy_atom_Å": 0.1, "bonded_neighbours_Å": {"Ru85": "Cl132 2.47, 9 Ru at 2.56 to 2.74", "Ru93": "9 Ru at 2.53 to 2.73, Hf128 2.61", "Hf128": "Cl129 2.40, Cl131 2.42, Cl130 2.58, S104 2.58, Ru93 2.61, Ru88 2.85, Ru92 3.24, Ru89 3.33", "Cl132": "Ru85 2.47, Ru81 2.53, Ru90 2.56"}, "bader_charges_e": {"Ru85": 0.12, "Ru93": -0.26, "Hf128": 2.09, "Cl132": -0.52}, "work_function_eV": 4.53, "dipole_e_Å": 0.51}], "notes_on_the_results": {"doubts": ["Its saddle wasn't followed down to the reactants and the products."]}}, {"sort": "the reaction of a pose as DFT relaxed it", "equation": "HfCl₄ → its products* (Hf–Cl parted)", "outcome": "A pose that the learned potential had reached from the gas, with springs keeping the precursor whole, reacted as DFT relaxed it. No barrier before that pose was searched for.", "values": [{"quantity": "reaction energy with all the products on the surface, from the layer and the gas apart", "eV": {"r²SCAN+rVV10": -2.46, "optB88-vdW": -1.93, "rev-vdW-DF2": -2.03}, "agreement": "The slab's 3 methods with dispersion agree on the sign, and span 0.53 eV, or 22% of r²SCAN+rVV10's value."}], "states": [{"state": "the products on the surface", "energy_eV": -2.46, "height_of_its_Hf_above_the_undisturbed_layer's_highest_heavy_atom_Å": 0.1, "bonded_neighbours_Å": {"Hf128": "Cl131 2.39, Cl132 2.49, Cl130 2.55, S104 2.57, Ru93 2.62, Ru88 3.00, Ru89 3.04"}, "bader_charges_e": {"Hf128": 2.11}, "work_function_eV": 4.57, "dipole_e_Å": 0.48}], "positions_Å": {"the products on the surface": "Ru85 -0.03 3.12 12.27; Ru88 4.04 5.45 12.31; Ru89 1.32 5.44 12.37; Ru90 -1.33 5.42 12.28; Ru92 5.35 7.76 12.36; Ru93 2.70 7.82 12.26; Ru94 0.04 7.81 12.36; S104 3.49 4.36 14.28; Hf128 2.77 6.80 14.67; Cl129 -0.06 4.53 14.26; Cl130 0.40 7.72 14.82; Cl131 2.64 6.63 17.05; Cl132 5.11 7.62 14.87"}}], "not_searched": ["No further reaction was searched, since in the learned potential the precursor reacts freely with the face itself."], "rates": {"celsius": [150, 250, 350], "gas_pressure_Pa": 10, "log10_collisions_with_a_site_per_second": [4.2, 4.1, 4.1], "the_whole_molecule": {"vibrations": "estimated", "entropy_of_adsorption_J_per_mol_K_at_250_C_and_1_bar": -186, "desorption": {"log10_prefactor_per_second_at_250_C": 17.6, "arrhenius_activation_energy_eV_at_250_C": {"r²SCAN+rVV10": 1.77, "rev-vdW-DF2": 1.37, "optB88-vdW": 1.35}, "log10_rate_constant_per_second": {"r²SCAN+rVV10": [-3.5, 0.5, 3.3], "rev-vdW-DF2": [1.2, 4.4, 6.5], "optB88-vdW": [1.5, 4.6, 6.7], "spread": [5.0, 4.1, 3.4]}}, "log10_share_of_sites_taken_if_it_did_not_react": {"r²SCAN+rVV10": [0.0, 0.0, -0.1], "rev-vdW-DF2": [0.0, -0.5, -2.4], "optB88-vdW": [0.0, -0.6, -2.6], "spread": [0.0, 0.6, 2.5]}}, "reactions": [{"equation": "HfCl₄ → HfCl₃* + Cl*", "vibrations": "from the clean face and estimated", "over_its_transition_state_from_the_bound_molecule": {"log10_rate_constant_per_second": {"r²SCAN+rVV10": ["at once", "at once", "at once"], "rev-vdW-DF2": ["at once", "at once", "at once"], "optB88-vdW": ["at once", "at once", "at once"]}}, "log10_reverse_rate_constant_per_second": {"r²SCAN+rVV10": [9.9, 10.4, 10.8], "rev-vdW-DF2": [10.6, 11.0, 11.2], "optB88-vdW": [11.2, 11.5, 11.6], "spread": [1.3, 1.1, 0.8]}, "log10_chance_that_a_colliding_molecule_reacts_before_it_leaves": {"r²SCAN+rVV10": [0.0, 0.0, 0.0], "rev-vdW-DF2": [0.0, 0.0, -0.9], "optB88-vdW": [0.0, 0.0, -1.8], "spread": [0.0, 0.0, 1.8]}, "log10_rate_per_site_per_second_if_it_were_the_only_reaction": {"r²SCAN+rVV10": [4.2, 4.1, 4.1], "rev-vdW-DF2": [4.2, 4.1, 3.2], "optB88-vdW": [4.2, 4.1, 2.2], "spread": [0.0, 0.0, 1.9]}}, {"equation": "HfCl₄ → its products* (Hf–Cl parted)", "note": "No barrier was found on the path to its product, so its rate is an upper limit.", "vibrations": "estimated", "log10_chance_that_a_colliding_molecule_reacts_before_it_leaves": {"r²SCAN+rVV10": [0.0, 0.0, 0.0], "rev-vdW-DF2": [0.0, 0.0, -1.5], "optB88-vdW": [0.0, -0.1, -2.2], "spread": [0.0, 0.1, 2.2]}, "log10_rate_per_site_per_second_if_it_were_the_only_reaction": {"r²SCAN+rVV10": [4.2, 4.1, 4.1], "rev-vdW-DF2": [4.2, 4.1, 2.6], "optB88-vdW": [4.2, 4.0, 1.8], "spread": [0.0, 0.1, 2.3]}}]}}, "run_times": ["annealing of the layer with the learned potential PET-MAD and D3(BJ), 2 runs (127 to 136 atoms): 324 to 341 s each on 16 vCPUs (Intel Xeon).", "search for the precursor's poses on the layer with the learned potential PET-MAD and D3(BJ), 2 runs (132 to 141 atoms): 613 to 904 s each on 16 vCPUs (AMD EPYC).", "search for the precursor's reaction in the layer with the learned potential PET-MAD and D3(BJ), 2 runs (132 to 141 atoms): 2,184 to 2,538 s each on 16 vCPUs (AMD EPYC).", "r²SCAN+rVV10 relaxation of a molecule in the DFT code, with the learned potential PET-MAD choosing the steps (5 atoms): 25 s on 8 vCPUs (AMD EPYC).", "r²SCAN+rVV10 single point of a molecule in the DFT code, with a search for lower electronic states (5 atoms): 30 s on 8 vCPUs (AMD EPYC).", "r²SCAN+rVV10 relaxation, with the learned potential PET-MAD choosing the steps, 14 runs (127 to 141 atoms): 64 to 852 s each on 16 vCPUs (AMD EPYC, Intel Xeon).", "anneals by molecular dynamics, and relaxations with a learned potential, and not DFT, 6 runs (132 to 141 atoms): 62 to 184 s each on one shared H100.", "r²SCAN+rVV10 single point, with a search for lower electronic states, 9 runs (127 to 141 atoms): 1,138 to 6,836 s each on 16 vCPUs (AMD EPYC, Intel Xeon).", "r²SCAN+rVV10 search for a saddle in the DFT code, with the learned potential PET-MAD choosing the steps, 3 runs (132 to 141 atoms): 459 to 1,073 s each on 16 vCPUs (Intel Xeon).", "rev-vdW-DF2 single point, with a search for lower electronic states, 9 runs (127 to 141 atoms): 558 to 1,570 s each on 16 vCPUs (AMD EPYC, Intel Xeon).", "optB88-vdW single point, with a search for lower electronic states, 9 runs (127 to 141 atoms): 527 to 2,276 s each on 16 vCPUs (AMD EPYC, Intel Xeon).", "rev-vdW-DF2 single point of a molecule in the DFT code, with a search for lower electronic states (5 atoms): 24 s on 8 vCPUs (AMD EPYC).", "optB88-vdW single point of a molecule in the DFT code, with a search for lower electronic states (5 atoms): 24 s on 8 vCPUs (AMD EPYC)."]}